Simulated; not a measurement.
{"formula": "W4O4(PO4)5", "space_group": "Cc", "property": "magnetic ground state among collinear orders", "method": {"name": "r²SCAN+U (U = 3 eV on W)", "program": "dft", "known_error": "On oxides and halides with a U in our tests, it told rightly whether a magnet has a net moment or is an antiferromagnet in 158 of 184, missed measured ordered moments by 0.3 μB on average, and gave an order to 10 of 11 that really have none. Its competing phases and elements may have used any of our builds. Put on one zero, their energies agreed within 0.13 meV per atom in nine of ten, but about one magnetic run in fifty ended in another state."}, "notes": ["The moments are spins alone, and a site's is that within a sphere whose radius is about 0.4 of its atom's shortest bond. That holds only a third to three quarters of a 4d or 5d ion's spin.", "A label such as W3 counts that element's sites, in the structure's order.", "The values with spin–orbit coupling rest on a further run, with no atom moved and the spins started along c. All the others leave it out.", "The gap in r²SCAN+U may be too narrow, but a U on Mo or W can also open a gap in a crystal that is really a metal.", "The magnetic orders were compared without spin–orbit coupling, which is strong on W, and can change which is lowest.", "A U can give moments to a compound with one d electron that really has none, as it does the metal SrVO₃, and VO₂, whose ions really pair."], "caution": "Some of these results are doubtful; see the notes after them.", "structure": {"cell": {"a": 17.459, "b": 8.35, "c": 14.994, "beta": 119.39}, "sites": [["W", "4a", 0, 0.1855, 0], ["W", "4a", 0.0592, 0.3046, 0.3285], ["W", "4a", 0.2608, 0.3058, 0.8047], ["W", "4a", 0.3165, 0.1918, 0.1305], ["P", "4a", 0.1454, 0.3261, 0.9175], ["P", "4a", 0.1588, 0.0996, 0.5657], ["P", "4a", 0.172, 0.3288, 0.215], ["P", "4a", 0.4054, 0.0079, 0.8548], ["P", "4a", 0.4128, 0.4881, 0.7743], ["O", "4a", -0.0018, 0.0959, 0.2938], ["O", "4a", 0.067, 0.2504, 0.9159], ["O", "4a", 0.0785, 0.0055, 0.0457], ["O", "4a", 0.0912, 0.31, 0.1065], ["O", "4a", 0.1286, 0.4927, 0.3924], ["O", "4a", 0.1358, 0.1963, 0.4706], ["O", "4a", 0.1475, 0.2443, 0.2914], ["O", "4a", 0.169, 0.2405, 0.8448], ["O", "4a", 0.1809, 0.4937, 0.7369], ["O", "4a", 0.1839, 0.1977, 0.6597], ["O", "4a", 0.2258, 0.3241, 0.0282], ["O", "4a", 0.2349, 0.0159, 0.0837], ["O", "4a", 0.2518, 0.2513, 0.2209], ["O", "4a", 0.323, 0.0878, 0.8405], ["O", "4a", 0.3278, 0.3889, 0.9197], ["O", "4a", 0.3396, 0.3673, 0.7427], ["O", "4a", 0.3688, 0.1361, 0.0668], ["O", "4a", 0.3903, 0.0775, 0.2562], ["O", "4a", 0.3885, 0.3828, 0.1916], ["O", "4a", 0.4286, 0.4262, 0.3728], ["O", "4a", 0.4339, 0.1196, 0.4394], ["O", "4a", 0.4444, 0.3651, 0.5611], ["O", "4a", 0.4819, 0.1268, 0.8848], ["O", "4a", 0.492, 0.1129, 0.7133]], "relaxed_in": "r²SCAN+U (U = 3 eV on W)", "starting_structure": "a calculated one from the Materials Project"}, "values": {"magnetic_order": "ferromagnetic", "kind_of_order_is_decided_in_this_method": false, "net_moment_μB_per_formula_unit": 1.0, "magnetisation_T": 0.024, "site_moments_μB": {"W3": 0.34, "O15": -0.08}, "with_spin_orbit": {"sizes_of_spin_moments_μB": {"W": {"from": 0.0, "to": 0.33}}, "net_spin_moment_μB_per_formula_unit": 0.98}, "without_it_on_the_same_k_points": {"sizes_of_spin_moments_μB": {"W": {"from": 0.0, "to": 0.34}}, "net_spin_moment_μB_per_formula_unit": 1.0}}, "ground_state": {"method": "r²SCAN+U", "program": "dft", "energy_above_hull_meV_per_atom": 7}, "notes_on_the_results": {"notes": ["The magnetic order is undecided, since the lowest states are too close to rank with confidence. One of them has opposed spins and no net moment, and the values are for another. The spins lie 8.2 Å or more apart and hardly couple, so they would be paramagnetic at all but the lowest temperatures.", "This is the lowest state found from ten collinear starts. With the full k-points, and relaxed only where that promised a gain, the best other state, in which the share of W3–W3 pairs that are opposed is all at 8.17 Å and all at 8.31 Å, lies within 0.1 meV per magnetic atom of it. The atoms that count as magnetic here are 1/4 of the W.", "The electrons with a U may settle in several states, and this is the lowest that a search found in this cell."]}}